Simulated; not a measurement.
{"formula": "NbF5", "space_group": "C2/m", "property": "relaxed structure and ground state", "method": {"name": "vdW-DF3-opt2", "program": "VASP 6.6.1", "in_general": "The crystal is relaxed with density functional theory in VASP, a plane-wave PAW code, using vdW-DF3-opt2, a nonlocal van der Waals functional, with spin. DFT starts from a learned potential's guess (PET-MAD or PET-OMat) where that lies near the starting structure, and from the starting structure too where the guess goes far. A few collinear magnetic orders are tried wherever a moment survives, and the relaxation keeps the starting symmetry unless such an order lowers it. All this is at 0 K, for perfectly ordered crystals, without zero-point energy, spin–orbit coupling or a Hubbard U. VASP gives the energies, forces and stresses, and our own optimiser moves the atoms and the cell, with the stress corrected for the finite cutoff."}, "values": {"volume_Å3_per_atom": 14.14, "density_g_per_cm3": 3.68, "formation_energy_eV_per_atom": -3.208, "band_gap_eV": 4.92, "least_direct_gap_eV": 4.94, "magnetic_order": "none"}, "structure": {"cell": {"a": 9.523, "b": 14.376, "c": 5.004, "beta": 97.72}, "sites": [["Nb", "4g", 0, 0.204, 0], ["Nb", "4i", 0.2612, 0, 0.742], ["F", "4i", 0.1297, 0, 0.4311], ["F", "4i", 0.3446, 0, 0.1042], ["F", "8j", 0.1113, 0.186, 0.333], ["F", "8j", 0.12, 0.2886, 0.8715], ["F", "8j", 0.1225, 0.0959, 0.8786], ["F", "8j", 0.1304, 0.4031, 0.3566]], "relaxed_in": "vdW-DF3-opt2", "starting_structure": "a calculated one from the Materials Project", "before_relaxation": {"space_group": "C2/m", "cell": {"a": 9.51, "b": 14.378, "c": 4.941, "beta": 98.57}, "sites": [["Nb", "4g", 0, 0.2051, 0], ["Nb", "4i", 0.2626, 0, 0.7419], ["F", "4i", 0.1276, 0, 0.4227], ["F", "4i", 0.3468, 0, 0.1153], ["F", "8j", 0.1129, 0.1861, 0.3434], ["F", "8j", 0.122, 0.2904, 0.873], ["F", "8j", 0.1235, 0.0963, 0.8799], ["F", "8j", 0.1273, 0.4021, 0.3538]]}}, "notes_on_the_results": {"notes": ["Relaxed NbF₅: space group C2/m, 24 atoms in the primitive cell, 14.14 Å³ per atom, 3.68 g/cm³", "Neighbours: Nb1 and Nb2 have 6 F at 1.84 to 2.09 Å [NbF₆ octahedron, uneven bonds, angles 83 to 98°]. F1, F2, F3, F4 and F6 have 1 Nb at 1.84 to 1.88 Å. F5 has 2 Nb at 2.08 and 2.09 Å (173° apart).", "The strongest bonds, judged by their lengths, form separate Nb₄F₂₀ groups, and the shortest contact between those is F–F at 2.65 Å.", "Formation energy: −3.208 eV per atom, from bcc Nb (space group Im-3m) and F₂ molecules.", "Magnetism: no moments survive from a start with parallel spins.", "Band gap (vdW-DF3-opt2): 4.92 eV, indirect, from Γ to the zone-boundary point k = (0, 1, 0). The least direct gap is 4.94 eV, at a point near k = (0.19, 1, 0.27). Here k is in the reciprocal axes of the conventional cell."]}, "run_times": {"this_calculation": ["VASP, vdW-DF3-opt2 single point (24 atoms, 16 k-points, spin-polarised, light settings): 1.7 min on 32 vCPUs (AMD EPYC).", "The learned potential PET-OMat, finite-difference Hessian to precondition DFT's relaxation, 2 runs (24 atoms): 12 to 13 s each on 4 vCPUs (AMD EPYC).", "VASP, vdW-DF3-opt2 relaxation, 2 runs (24 atoms): 5.7 min (16 k-points, 5 steps) and 6.6 min (72 k-points, 3 steps) on 32 vCPUs (Intel Xeon).", "VASP, vdW-DF3-opt2 single point with band energies (24 atoms, 36 k-points, bands at 148 k-points): 9.4 min on 32 vCPUs (Intel Xeon).", "Together these used 12 vCPU-hours."]}}